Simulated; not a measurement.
{"formula": "K3NaAg2H6", "space_group": "P-3m1", "property": "refractive index and optical absorption", "method": {"name": "r²SCAN by independent particles, moved to HSE06's gap, without excitons, local fields, phonons or spin–orbit coupling", "program": "dft", "known_error": "In our tests on 54 crystals with direct gaps over 1.2 eV, it missed the refractive index measured below the gap by 3% on average, while Abbe numbers were about a quarter too high, and absorption near the edge was often only half the measured."}, "notes": ["The onsets share the error of HSE06's gap. In our tests on 80 compounds of Cu or Ag, HSE06 missed the measured gap by 0.35 eV on average, and was usually too narrow.", "The remaining notes are on the crystal's structure and ground state.", "The gap in r²SCAN is typically 20 to 30% too narrow, by our tests."], "values": {"refractive_index_at_long_wavelengths": 1.77, "electronic_permittivity": 3.14, "refractive_index_at_589_nm": 1.85, "refractive_index_at_589_nm_by_polarisation": {"across c": 1.86, "along c": 1.81}, "birefringence_at_long_wavelengths": 0.045, "birefringence_at_589_nm": 0.054, "abbe_number": 13, "onset_of_direct_absorption_at_1_per_μm_eV": 3.19, "onset_above_band_gap_eV": 0.44, "onset_of_direct_absorption_at_10_per_μm_eV": 3.9, "direct_absorption_at_589_nm_per_μm": 0, "efficiency_of_an_ideal_solar_cell_0.5_μm_thick_by_direct_absorption_percent": 3.4}, "structure": {"cell": {"a": 6.131, "c": 7.074}, "sites": [["K", "1a", 0, 0, 0], ["K", "2d", "1/3", "2/3", 0.2861], ["Na", "1b", 0, 0, 0.5], ["Ag", "2d", "1/3", "2/3", 0.7347], ["H", "6i", 0.1676, 0.8324, 0.7234]], "relaxed_in": "r²SCAN", "starting_structure": "a calculated one from the Alexandria database"}, "ground_state": {"method": "r²SCAN", "program": "dft", "energy_above_hull_meV_per_atom": 47, "magnetic_order": "none"}, "notes_on_the_results": {"notes": ["Every transition is moved up by 0.68 eV, which makes the least direct gap 2.91 eV, as in HSE06. The band gap in HSE06 is 2.75 eV, and without phonons nothing is absorbed between the two.", "The transition across r²SCAN's least direct gap, at Γ, is weak: its Kane energy 2|p|²/m is 0.24 eV, as a mean over polarisations (0.36 across c and 0.00 along c). That is summed over the 2 transitions within about 0.03 eV of the lowest. The first transition at that point whose mean Kane energy is 1 eV or more lies 1.92 eV higher.", "Some polarisation reaches 1 per μm at 3.12 eV, and at 3.37 eV all of them do, a spread of 0.24 eV. By axis, it is first reached at 3.12 eV across c and 3.37 eV along c.", "Up to 10 eV, the mean ε₂, smoothed by 0.1 eV, has peaks of 2.1 at 4.9 eV and 5.9 at 6.1 eV.", "Sunlight (AM1.5G) offers 3.5 mA/cm² above the band gap of 2.75 eV, of which a film 500 nm thick on a mirror, with no reflection at its front, absorbs 1.5 by direct transitions. With only the radiative loss of a perfect absorber with that gap, a film's efficiency would be 3.4%."]}, "run_times": {"this_property": ["HSE06 single point with band energies (12 atoms, 4×4×4 k-mesh, bands at 2 k-points): 18 s on 16 vCPUs (Intel Xeon).", "r²SCAN single point with independent-particle optics (12 atoms, 100 k-points, 86 bands, k·p interpolation between the k-points): 45 s on 4 vCPUs (Intel Xeon).", "r²SCAN single point with independent-particle optics (12 atoms, 100 k-points, 1 k-point for the optics, 20 empty bands): 15 s on 4 vCPUs (Intel Xeon).", "Together these used 8.8 vCPU-minutes."]}}